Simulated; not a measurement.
{"formula": "Ba4Mg3In2", "space_group": "C2/m", "property": "plasma frequency and Fermi velocity", "method": {"name": "r²SCAN", "program": "The DFT code and BoltzTraP2 26.3.1", "known_error": "In our tests on 28 metals, its plasma frequencies missed the measured ones by 13% in the median and were mostly too high, most of all in the magnets Fe and FeSn, at 1.7 and 2.6 times the measured."}, "notes": ["BoltzTraP2 interpolated the bands from 3783 irreducible k-points. The sums over the Fermi surface are at 300 K, without spin–orbit coupling. The plasma frequency is Drude's, unscreened. All electrons are taken to have one mean free path λ, which isn't calculated. Correlations that make electrons heavier are left out.", "These are the figures of the magnetic order that is given, and can change much with that order."], "caution": "The crystal's structure or ground state is in some doubt; see the notes after the results.", "structure": {"cell": {"a": 18.167, "b": 4.94, "c": 8.188, "beta": 106.64}, "sites": [["Ba", "4i", 0.2313, 0, 0.189], ["Ba", "4i", 0.4167, 0, 0.6236], ["Mg", "2a", 0, 0, 0], ["Mg", "4i", 0.0818, 0, 0.7151], ["In", "4i", 0.4041, 0, 0.0535]], "relaxed_in": "r²SCAN", "starting_structure": "a calculated one from the Alexandria database"}, "values": {"plasma_frequency_eV": 1.93, "rms_fermi_velocity_1e5_m_per_s": 3.06, "resistivity_times_mean_free_path_1e-16_ohm_m2": 44.2, "lowest_plasma_frequency_eV": 1.41, "highest_plasma_frequency_eV": 2.41, "resistivity_times_mean_free_path_along_best_axis_1e-16_ohm_m2": 30.6, "resistivity_times_mean_free_path_along_worst_axis_1e-16_ohm_m2": 73.2, "spin_polarisation_of_current_percent": 0}, "ground_state": {"method": "r²SCAN", "program": "dft", "energy_above_hull_meV_per_atom": 75, "magnetic_order": "ferromagnetic", "kind_of_order_is_decided_in_this_method": false}, "notes_on_the_results": {"notes": ["The plasma frequency is 2.41 eV along b, 1.84 at 9° from a and 1.41 at 9° from the normal to the ab plane, with a root mean square of 1.93.", "The resistivity times λ is 30.6 × 10⁻¹⁶ Ω m² along b, 46.2 at 13° from a and 73.2 at 13° from the normal to the ab plane, with a harmonic mean of 44.2.", "The mean plasma frequency is 1.36 eV for the majority spin and 1.37 eV for the minority spin, which add in squares. In these sums the two spins have 0.29 and 0.30 states per eV and atom, with root-mean-square velocities of 3.09 and 3.03 × 10⁵ m/s. With one relaxation time, the current's spin polarisation is 0%.", "The remaining notes are on the crystal's structure and ground state.", "The magnetic order is undecided, since no order with opposed spins was tried. DFT often gives a metal weak moments that the real one lacks, so this one's may not be real."]}, "run_times": {"this_property": ["r²SCAN single point with band energies, 11 runs (9 atoms, 240 k-points, spin-polarised): from 47 s (bands at 64 k-points) to 2.3 min (bands at 1,261 k-points) on 16 vCPUs (AMD EPYC), summing to 14 min.", "BoltzTraP2, band interpolation and Boltzmann transport, 4 runs (9 atoms): from 2 s (11 bands, 64 irreducible k-points) to 8 s (13 bands, 1,217 irreducible k-points) on 4 vCPUs (AMD EPYC), summing to 18 s.", "BoltzTraP2, band interpolation and Boltzmann transport (9 atoms, 13 bands, 3,783 irreducible k-points): 50 s on 32 vCPUs (AMD EPYC).", "Together these used 4.1 vCPU-hours."]}}